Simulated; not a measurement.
{"material": "amorphous As₄₀Te₄₅Se₁₅", "family": "infrared chalcogenide glasses", "design": {"base": "Te", "second": "Se", "second_percent": 15, "third": "As", "third_percent": 40, "fourth": null, "fourth_percent": 0}, "nominal_atomic_percent": {"As": 40.0, "Se": 15.0, "Te": 45.0}, "method": "One cell of this glass, which learned potentials quenched from the melt and DFT then relaxed. One cell's values scatter about the glass's. The melts were cooled under a load, which was chosen to bring six trial glasses near their measured densities. So fast a quench leaves more disorder than a real glass has, and the composition may really crystallise or unmix. VASP then calculated the cells in r²SCAN+rVV10 at one k-point, without spin. A cell counts as relaxed if no force is over 0.15 eV/Å. A learned potential proposes how the ions follow a strain or a field, and directions in which it slides are pinned. That can leave one cell's modulus a fifth too high. The moduli are Voigt's averages, an upper bound. Neighbours are counted within 0.4 Å of the sum of their covalent radii but not across four-membered rings, and their means are over the atoms. The mean bond length averages each kind of bond's median. The formation energy is from the elements' crystals and molecules, whose runs had their own cutoff and k-meshes, with no correction. The electrons' responses are plain r²SCAN's. The spectrum is of independent electrons on a finer mesh, with the empty bands raised by HSE06's shift. Tauc's line is fitted where α is 100,000 to 400,000 per cm. The index is at 1550 nm, from that spectrum alone. The index leaves out the defects' absorption, below the Tauc gap or under 0.25 eV in r²SCAN. A nearly gapless cell's index can be a fifth from the others'.", "check_against_measurements": {"summary": "Against measurements on chalcogenide films and glasses, this method's mean error, and its root-mean-square error in a change, were: density 3% low and 4% (32 cases, and 1 with no value); Young's modulus 14% low and 20% (32 cases); index 7% high and 11% (18 cases); dielectric constant κ 4% high and 24% (8 cases, and 2 with no value); Tauc gap 22% low and 29% (27 cases). Over amorphous materials of all sorts, they were 1% high and 2% for 50 bond lengths, and 1% high and 13% for 53 coordination numbers. Between like materials the Tauc gap did no better than predicting no change. There were too few cases to judge dielectric constant κ. No formation energy or thermal conductivity was compared.", "properties": {"density": {"bar": "met", "least_change_taken_as_resolved": "10%"}, "Young's modulus": {"bar": "missed, with an error in a change of 20%, against a bar of 13% and 44% for predicting no change", "least_change_taken_as_resolved": "22%"}, "refractive index": {"bar": "missed, with an error in a change of 11%, against a bar of 3.5% and 22% for predicting no change", "least_change_taken_as_resolved": "13%"}, "mean bond length": {"bar": "missed, with an error in a change of 2.7% among films, against a bar of 2% and 22% for predicting no change", "least_change_taken_as_resolved": "4%"}, "mean coordination number": {"bar": "missed, with an error in a change of 13% (15% among films), against a bar of 10% and 69% for predicting no change", "least_change_taken_as_resolved": "17%"}}, "failed": {"Tauc gap, between like materials": "an error in a change of 29%, against a bar of 9% and 24% for predicting no change"}}, "atoms_in_the_cell": {"As": 40, "Se": 15, "Te": 45}, "density_g_per_cm3": 5.127, "youngs_modulus_gpa": 18.479, "mean_coordination": 2.46, "mean_bond_length_angstrom": 2.599, "formation_energy_ev_per_atom": 0.076, "static_dielectric_constant": 20.364, "refractive_index": 3.789, "tauc_gap_ev": 0.932, "bulk_modulus_gpa": 15.302, "shear_modulus_gpa": 7.114, "electronic_dielectric_constant": 12.83, "hse06_gap_between_levels_at_gamma_ev": 1.208, "failures": [], "structure_from_the_learned_potential": {"cubic_cell_side_angstrom": 14.609, "positions_angstrom": {"As": [[5.357, 1.557, 3.785], [13.875, 8.398, 12.063], [2.469, 9.496, 12.767], [10.764, 0.759, 12.114], [12.777, 6.417, 7.041], [9.549, 14.519, 3.897], [6.149, 7.318, 5.898], [10.718, 5.47, 10.138], [10.978, 11.13, 8.038], [9.269, 3.778, 2.841], [1.429, 12.346, 1.455], [11.35, 9.842, 1.586], [3.173, 9.11, 5.257], [7.065, 6.391, 1.125], [2.715, 13.494, 7.054], [3.431, 13.515, 13.269], [5.242, 5.055, 8.921], [0.971, 7.721, 13.649], [2.531, 4.43, 13.538], [6.178, 9.008, 10.026], [0.341, 12.235, 9.546], [4.49, 2.132, 7.032], [4.301, 8.175, 7.266], [8.689, 1.2, 10.887], [0.242, 8.163, 4.387], [0.153, 8.998, 0.971], [11.507, 2.333, 5.777], [9.669, 14.515, 14.19], [0.037, 2.391, 4.145], [10.306, 12.065, 1.998], [1.736, 2.204, 2.352], [4.47, 1.155, 9.35], [6.036, 0.739, 13.459], [9.3, 9.095, 0.354], [11.162, 2.214, 8.223], [8.152, 8.222, 2.396], [12.002, 7.382, 9.173], [9.411, 11.743, 10.0], [12.539, 5.166, 4.381], [7.911, 1.579, 0.205]], "Se": [[3.375, 5.986, 7.639], [3.444, 13.547, 1.111], [2.281, 10.084, 1.355], [3.961, 13.451, 9.108], [5.74, 0.394, 5.873], [1.224, 11.658, 7.397], [0.004, 7.925, 6.821], [2.952, 2.372, 12.388], [9.995, 4.321, 8.077], [6.409, 3.559, 7.423], [7.166, 10.895, 9.091], [10.149, 5.623, 4.08], [3.037, 0.841, 3.887], [12.751, 7.4, 3.496], [13.155, 3.568, 2.606]], "Te": [[13.073, 5.501, 0.242], [1.149, 4.435, 5.401], [1.006, 12.454, 12.915], [9.308, 5.434, 0.215], [7.044, 13.717, 11.663], [8.089, 11.463, 0.579], [2.064, 2.177, 9.783], [10.052, 9.744, 11.597], [8.631, 3.624, 12.597], [10.207, 8.644, 7.596], [5.804, 3.102, 12.29], [4.521, 3.897, 0.577], [12.965, 4.207, 10.757], [11.125, 1.343, 1.248], [6.821, 4.681, 3.147], [11.761, 13.075, 11.311], [4.48, 7.636, 3.494], [9.195, 0.434, 8.44], [4.544, 7.976, 13.598], [0.955, 0.887, 7.309], [5.088, 11.606, 12.767], [7.112, 9.684, 5.71], [6.055, 9.776, 2.02], [13.455, 14.423, 1.591], [2.105, 9.065, 10.203], [12.28, 3.232, 13.362], [13.077, 10.72, 14.407], [1.323, 12.476, 4.135], [0.465, 6.731, 10.35], [14.509, 0.298, 13.63], [2.682, 4.642, 2.622], [3.911, 5.962, 11.873], [13.071, 10.395, 9.491], [4.719, 11.174, 5.476], [7.536, 8.753, 12.286], [7.247, 6.851, 8.682], [13.472, 14.417, 9.197], [8.334, 12.827, 5.562], [8.875, 2.166, 5.121], [6.904, 14.518, 2.288], [12.037, 14.47, 5.143], [14.076, 4.151, 7.674], [10.162, 11.075, 4.407], [11.778, 7.163, 13.035], [13.853, 10.669, 4.181]]}}, "structure_relaxed_by_dft": {"cubic_cell_side_angstrom": 14.758, "positions_angstrom": {"As": [[5.15, 1.705, 3.503], [14.209, 8.796, 12.186], [2.696, 9.564, 13.407], [11.135, 0.73, 12.366], [13.102, 6.459, 7.282], [9.59, 14.736, 3.944], [6.213, 7.36, 5.698], [10.963, 5.46, 10.286], [10.882, 11.08, 8.099], [9.701, 4.242, 2.867], [1.45, 11.96, 1.487], [11.321, 9.885, 1.751], [3.27, 9.298, 5.389], [7.26, 6.284, 0.901], [2.747, 13.502, 6.98], [3.421, 13.581, 13.704], [5.173, 5.136, 8.89], [0.993, 7.799, 13.777], [2.632, 4.462, 13.447], [6.286, 8.788, 10.226], [0.202, 12.356, 9.6], [4.334, 2.262, 6.856], [4.603, 8.343, 7.294], [8.99, 1.009, 11.197], [0.292, 8.328, 4.618], [14.626, 8.743, 0.996], [11.633, 2.343, 5.83], [9.915, 14.617, 14.405], [14.635, 2.612, 4.166], [10.189, 12.095, 1.943], [1.5, 2.378, 2.27], [4.543, 1.257, 9.164], [6.08, 0.645, 13.635], [9.397, 8.948, 0.405], [11.363, 2.293, 8.315], [7.968, 8.198, 2.314], [12.174, 7.44, 9.372], [9.298, 11.711, 10.043], [12.59, 5.392, 4.745], [8.041, 1.524, 0.149]], "Se": [[3.351, 6.336, 7.801], [3.659, 12.81, 1.276], [1.943, 9.632, 1.926], [4.15, 13.67, 8.934], [5.657, 0.627, 5.629], [1.293, 11.676, 7.552], [0.082, 8.081, 7.043], [2.859, 2.315, 12.41], [10.389, 4.483, 8.109], [6.179, 3.832, 7.126], [7.123, 10.806, 9.287], [10.178, 5.831, 4.581], [2.886, 0.872, 3.619], [12.894, 7.583, 3.813], [13.109, 3.908, 2.747]], "Te": [[13.243, 5.692, 0.108], [1.186, 4.527, 5.46], [0.974, 12.815, 12.984], [9.852, 5.973, 0.549], [6.919, 13.761, 11.754], [8.037, 11.446, 0.428], [2.087, 2.004, 9.758], [10.082, 9.844, 11.696], [8.659, 3.377, 12.294], [10.295, 8.529, 7.782], [5.841, 2.935, 12.324], [4.462, 3.852, 0.506], [13.222, 4.218, 10.898], [11.287, 1.411, 1.305], [7.097, 4.611, 2.938], [11.961, 13.216, 11.359], [4.482, 7.735, 3.614], [9.239, 0.778, 8.618], [4.661, 7.841, 13.97], [0.998, 0.778, 7.201], [4.927, 11.791, 12.559], [7.262, 9.731, 5.555], [6.047, 9.969, 1.862], [13.457, 14.548, 2.052], [2.503, 9.631, 10.776], [12.516, 3.31, 13.411], [13.181, 10.762, 0.086], [1.041, 12.667, 4.02], [0.764, 7.48, 10.303], [0.067, 0.269, 14.316], [2.686, 4.699, 2.514], [4.19, 6.032, 11.95], [13.062, 10.511, 9.507], [4.901, 11.313, 5.455], [7.653, 8.732, 12.468], [7.316, 6.781, 8.764], [13.554, 14.549, 9.149], [8.352, 13.083, 5.619], [9.065, 2.293, 5.083], [6.921, 0.024, 2.232], [11.99, 14.562, 5.24], [14.565, 4.284, 7.865], [10.225, 11.366, 4.478], [12.132, 7.343, 12.919], [13.879, 10.73, 4.41]]}}, "run_times": ["melt and quench on a learned NEP in LAMMPS, and an anneal on PET-MAD-S 1.6, 6 runs (100 atoms): 1,208 to 1,276 s each on 4 vCPUs (AMD EPYC).", "r²SCAN+rVV10 relaxation in VASP, 6 runs (100 atoms): 1,112 to 1,908 s each on 16 vCPUs (AMD EPYC, Intel Xeon).", "r²SCAN response to a field in VASP, 3 runs (100 atoms): 2,595 to 9,670 s each on 16 vCPUs (AMD EPYC).", "r²SCAN+rVV10 force constants in VASP, 2 runs (100 atoms): 475 to 1,415 s each on 16 vCPUs (Intel Xeon).", "r²SCAN+rVV10 elastic constants in VASP, 6 runs (100 atoms): 1,015 to 1,928 s each on 16 vCPUs (AMD EPYC, Intel Xeon).", "HSE06 levels in VASP, 4 runs (100 atoms): 191 to 318 s each on 16 vCPUs (AMD EPYC).", "r²SCAN optical spectrum in VASP, 4 runs (100 atoms): 684 to 1,162 s each on 16 vCPUs (AMD EPYC).", "r²SCAN response to a field in VASP, with no result: 198 s on 16 vCPUs (AMD EPYC)."]}